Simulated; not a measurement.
{"material": "amorphous SiO₂/largely crystalline HfO₂ with an oxide layer of 50% In and 50% Sr", "family": "dipole layers between amorphous silica and largely crystalline hafnia", "design": {"dopant": "Sr", "codopant": "In", "share": 50}, "added_cations_1e14_per_cm2": {"In": 3.63, "Sr": 3.63}, "method": "Learned potentials made this structure. NEP89 quenched the two films, and PET-MAD relaxed them, and then, with every mass set to 25 u, melted the middle of the stack at 5000 K, held it at 3200 K for 4.5 ps, cooled it to 1400 K in 9 ps and then to 100 K, and relaxed it. r²SCAN at 500 eV (PAW, Γ point, dipole correction) then relaxed it for up to 12 steps, towards 0.12 eV/Å. Atoms tagged 0 stayed where the potentials put them, and those tagged 2 moved as one body. The undoped stacks' and crystalline oxides' values were calculated beforehand in the DFT code, with the same PAW files. A threshold shift is the vacuum step of a blank, which is the same stack with a layer of HfO₂, less this stack's.", "check_against_measurements": "This method missed its check: for six elements, differences between mean shifts were 0.32 V off, where 0.25 was allowed and predicting no change gives 0.44. That supports a large change's direction, and not its size. The other quantities are unchecked. No measured shift was compared for In. Measured with Sr alone, in other stacks: the most negative of five caps of unknown dose (Kirsch et al., Applied Physics Letters, 2008), whose shifts were 0.25 to 0.6 V in size (Sivasubramani et al., VLSI Symposium 2007).", "limits": "There is no silicon channel, gate metal or fixed charge, and the layer was put at the interface by hand. The potentials have no explicit long-range electrostatics. PET-MAD's energies favour large dipoles more than r²SCAN's do, so it probably exaggerates differences between layers. The slab's free faces can set its gap. The melt's height is fixed by an assumed volume for each oxide, which the added thickness mostly repeats.", "note": "This is one small glass. Its step scatters from glass to glass by 0.6 to 1.2 V, depending on the layer, so only the mean of many is a prediction. A state's shares are as the DFT code divides it among the atoms, and another division would give other shares.", "zero_of_the_shifts": "The blank only adds HfO₂ to HfO₂, which should shift nothing, yet its vacuum step lies 0.26 ± 0.05 V from that of the stack with no layer, for an unknown cause. So the zero of these shifts is unsure by about that much, and those from the blank were mostly more negative than the measured ones.", "threshold_shift_of_all_cells_V": {"mean": -0.814, "standard_error": 0.07, "cells": 127, "mean_from_the_stack_with_no_layer": -0.549}, "r2SCAN": {"vacuum_step_hafnia_less_silica_eV": -1.581, "slab_gap_eV": 3.737, "highest_filled_state_shares": {"O": 0.95, "Si": 0.02, "Hf": 0.01, "Sr": 0.01, "In": 0.01}, "lowest_empty_state_shares": {"O": 0.57, "Si": 0.04, "Hf": 0.07, "Sr": 0.03, "In": 0.28}, "threshold_shift_V": 0.215, "largest_force_left_eV_per_angstrom": 0.947, "dopants": {"In": {"effective_coordination_number": 5.06, "oxygen_bond_angstrom": 2.148, "share_of_its_oxygens_on_Si": 0.56, "share_of_its_oxygens_on_Hf": 0.5}, "Sr": {"effective_coordination_number": 5.41, "oxygen_bond_angstrom": 2.551, "share_of_its_oxygens_on_Si": 0.45, "share_of_its_oxygens_on_Hf": 0.59}}, "Si_O_Si_bridges": 41, "oxygens_on_one_Si": 14, "O_O_bonds": 0}, "structure_from_the_learned_potentials": {"cell_angstrom": [10.5, 10.5, 29.0], "elements": "O O O O O Si Si O Si Si Si Si O O O O O O Si O O O Si O Si Si O Si Si O O O O O O Si O O O O Si O O O O Si Si Si O O O Si Si Si O O O O O O O Si O O O Si O O Si Si O O Hf O O O Hf Hf O O O O Hf O O Hf O O Hf O Hf O O O Hf O O O O O Hf Hf O O O O O O O Hf O O O O O O O Hf Hf Hf Hf O O O O O Hf O O Hf Hf O O Hf Hf O O Hf Hf O Hf Hf O O Sr Sr O O O In O In O O Sr O O O Sr O In In", "tags": "000111011101001011000011101100111010001100010100101011000010011110001111122112112121112111222211122221122222211211121122211122222212112112111221111111111111111111", "positions_angstrom": [[0.65, 7.372, 8.597], [7.923, 1.244, 8.825], [8.606, 9.774, 5.812], [9.963, 2.493, 14.794], [3.259, 10.393, 10.768], [8.016, 6.571, 9.955], [7.054, 9.508, 6.255], [6.886, 6.598, 11.116], [8.08, 2.805, 9.18], [6.793, 5.844, 12.587], [3.577, 5.791, 7.187], [2.02, 6.701, 12.579], [9.646, 9.429, 8.12], [1.666, 3.479, 5.26], [9.012, 7.858, 10.127], [0.365, 2.667, 7.358], [0.843, 4.609, 9.849], [3.208, 4.084, 10.797], [6.63, 6.561, 6.99], [2.725, 1.775, 6.882], [2.504, 6.864, 6.588], [7.392, 6.573, 8.435], [3.05, 4.488, 14.469], [1.177, 1.229, 11.383], [6.146, 2.937, 11.616], [6.426, 0.661, 8.563], [5.677, 0.306, 9.926], [10.064, 4.18, 10.694], [10.016, 9.482, 6.552], [9.395, 3.806, 5.488], [9.408, 2.812, 10.095], [8.906, 5.262, 10.336], [5.378, 10.331, 12.547], [0.58, 0.2, 6.369], [4.7, 2.09, 11.51], [1.262, 1.297, 7.372], [8.175, 3.65, 7.801], [7.003, 2.709, 5.561], [6.782, 3.161, 10.131], [2.272, 8.214, 13.085], [0.353, 3.848, 6.212], [1.536, 0.612, 8.8], [5.041, 6.431, 7.279], [3.016, 5.616, 13.272], [3.737, 4.37, 6.442], [1.288, 9.214, 13.982], [5.783, 1.675, 5.871], [3.136, 2.977, 5.876], [7.045, 1.877, 12.524], [4.432, 2.27, 5.143], [0.703, 9.326, 10.37], [7.929, 3.869, 6.214], [2.336, 5.203, 10.084], [1.688, 0.122, 10.332], [6.676, 9.743, 7.828], [6.801, 7.912, 6.085], [5.627, 1.62, 7.505], [6.175, 0.134, 5.429], [3.138, 6.685, 20.274], [0.434, 5.36, 6.828], [0.163, 8.031, 6.135], [10.257, 8.514, 9.322], [0.506, 6.289, 13.04], [6.105, 4.351, 12.369], [1.999, 0.073, 14.324], [0.928, 6.899, 7.041], [2.892, 5.455, 8.619], [7.207, 5.324, 6.103], [4.716, 0.446, 11.201], [6.374, 0.707, 13.574], [2.239, 6.568, 10.978], [10.33, 9.295, 13.197], [1.405, 5.697, 19.693], [1.466, 0.19, 21.844], [10.211, 8.296, 23.854], [5.624, 8.668, 16.421], [5.164, 6.714, 15.396], [3.214, 1.607, 22.327], [9.517, 9.391, 19.423], [8.614, 2.541, 18.707], [6.715, 0.237, 23.798], [4.865, 1.506, 17.769], [10.212, 6.855, 22.33], [4.37, 4.752, 15.339], [6.638, 7.179, 20.185], [8.399, 0.59, 19.421], [4.962, 7.97, 22.04], [2.863, 4.189, 19.384], [8.35, 4.116, 19.835], [4.084, 9.405, 18.923], [4.963, 9.443, 23.429], [8.474, 5.442, 21.844], [3.213, 0.238, 23.8], [8.46, 7.968, 22.042], [5.631, 8.203, 18.452], [4.822, 6.385, 18.169], [6.716, 9.857, 19.118], [6.709, 8.296, 23.857], [4.963, 2.721, 22.037], [6.714, 5.486, 23.799], [4.963, 4.193, 23.427], [1.396, 2.507, 19.509], [0.045, 3.7, 12.185], [10.216, 5.487, 23.804], [3.213, 5.488, 23.802], [3.214, 8.298, 23.854], [8.474, 0.19, 21.844], [1.465, 5.44, 21.845], [10.215, 0.236, 23.802], [9.59, 2.302, 16.753], [10.35, 1.384, 20.231], [8.463, 2.719, 22.042], [3.085, 1.436, 20.146], [10.366, 6.97, 20.299], [1.288, 6.78, 18.034], [1.462, 7.968, 22.043], [0.139, 4.105, 19.815], [1.492, 6.706, 16.103], [3.212, 6.858, 22.329], [6.711, 6.857, 22.33], [1.463, 9.443, 23.429], [2.939, 2.991, 13.907], [6.742, 1.552, 20.275], [0.795, 8.398, 15.343], [4.968, 0.194, 21.844], [10.215, 3.046, 23.851], [8.464, 9.442, 23.429], [6.711, 3.047, 23.853], [1.466, 2.718, 22.04], [1.466, 4.192, 23.429], [8.546, 7.664, 19.612], [3.215, 3.046, 23.854], [7.772, 7.848, 17.778], [4.98, 0.68, 19.483], [6.712, 1.609, 22.328], [6.529, 5.607, 16.284], [8.544, 3.968, 16.545], [8.466, 4.192, 23.428], [4.636, 5.222, 19.709], [6.392, 4.265, 19.605], [8.346, 6.054, 16.698], [10.214, 1.605, 22.327], [4.964, 5.443, 21.843], [0.88, 2.136, 17.664], [5.997, 3.205, 16.426], [3.785, 0.099, 15.927], [1.697, 4.782, 15.344], [5.821, 6.71, 13.538], [5.578, 1.323, 14.806], [2.375, 2.754, 12.018], [8.539, 0.557, 17.147], [7.613, 9.508, 16.085], [8.303, 5.696, 13.215], [7.657, 10.381, 14.104], [9.621, 1.109, 12.824], [8.708, 5.721, 18.735], [3.307, 7.324, 15.742], [10.019, 6.025, 15.544], [1.527, 9.246, 19.772], [8.084, 7.701, 15.283], [9.426, 7.502, 13.784], [10.219, 4.464, 14.143]]}, "structure_after_r2SCAN": {"cell_angstrom": [10.5, 10.5, 29.0], "elements": "O O O O O Si Si O Si Si Si Si O O O O O O Si O O O Si O Si Si O Si Si O O O O O O Si O O O O Si O O O O Si Si Si O O O Si Si Si O O O O O O O Si O O O Si O O Si Si O O Hf O O O Hf Hf O O O O Hf O O Hf O O Hf O Hf O O O Hf O O O O O Hf Hf O O O O O O O Hf O O O O O O O Hf Hf Hf Hf O O O O O Hf O O Hf Hf O O Hf Hf O O Hf Hf O Hf Hf O O Sr Sr O O O In O In O O Sr O O O Sr O In In", "tags": "000111011101001011000011101100111010001100010100101011000010011110001111122112112121112111222211122221122222211211121122211122222212112112111221111111111111111111", "positions_angstrom": [[0.65, 7.372, 8.597], [7.923, 1.244, 8.825], [8.606, 9.774, 5.812], [9.934, 2.688, 14.605], [3.147, 10.555, 10.809], [7.944, 6.68, 9.959], [7.054, 9.508, 6.255], [6.772, 6.885, 11.061], [8.028, 2.826, 9.166], [6.566, 6.06, 12.479], [3.577, 5.791, 7.187], [1.791, 6.939, 12.428], [9.646, 9.429, 8.12], [1.666, 3.479, 5.26], [9.01, 7.905, 10.135], [0.365, 2.667, 7.358], [0.645, 4.823, 9.78], [2.845, 4.098, 10.9], [6.63, 6.561, 6.99], [2.725, 1.775, 6.882], [2.504, 6.864, 6.588], [7.392, 6.573, 8.435], [2.802, 4.89, 14.51], [0.926, 1.391, 11.204], [5.979, 3.161, 11.447], [6.426, 0.661, 8.563], [5.606, 0.37, 9.907], [9.937, 4.326, 10.692], [10.016, 9.482, 6.552], [9.395, 3.806, 5.488], [9.297, 2.917, 10.152], [8.706, 5.338, 10.432], [5.25, 10.621, 12.529], [0.58, 0.2, 6.369], [4.586, 2.287, 11.332], [1.262, 1.297, 7.372], [8.175, 3.65, 7.801], [7.003, 2.709, 5.561], [6.677, 3.253, 9.983], [2.014, 8.471, 12.934], [0.353, 3.848, 6.212], [1.536, 0.612, 8.8], [5.041, 6.431, 7.279], [2.734, 5.868, 13.214], [3.737, 4.37, 6.442], [1.13, 9.647, 13.72], [5.783, 1.675, 5.871], [3.136, 2.977, 5.876], [6.886, 2.2, 12.44], [4.432, 2.27, 5.143], [0.681, 9.361, 10.376], [7.929, 3.869, 6.214], [2.193, 5.278, 10.06], [1.588, 0.22, 10.344], [6.676, 9.743, 7.828], [6.801, 7.912, 6.085], [5.627, 1.62, 7.505], [6.175, 0.134, 5.429], [2.861, 7.235, 19.997], [0.434, 5.36, 6.828], [0.163, 8.031, 6.135], [10.273, 8.53, 9.321], [0.23, 6.556, 12.745], [5.895, 4.605, 12.125], [1.765, 0.625, 13.614], [0.928, 6.899, 7.041], [2.892, 5.455, 8.619], [7.207, 5.324, 6.103], [4.606, 0.645, 11.14], [6.183, 1.085, 13.504], [2.176, 6.712, 10.866], [10.089, 9.568, 13.103], [1.118, 6.253, 19.427], [1.151, 0.771, 21.565], [9.896, 8.876, 23.576], [5.424, 9.01, 16.251], [5.053, 7.054, 15.32], [2.898, 2.188, 22.049], [9.186, 9.956, 19.247], [8.214, 3.159, 18.229], [6.4, 0.818, 23.52], [4.49, 2.158, 17.572], [9.896, 7.436, 22.052], [4.187, 5.067, 15.317], [6.347, 7.787, 19.896], [8.095, 1.147, 19.105], [4.647, 8.551, 21.762], [2.558, 4.73, 19.125], [8.069, 4.613, 19.566], [3.759, 9.953, 18.744], [4.648, 10.024, 23.15], [8.159, 6.022, 21.566], [2.898, 0.818, 23.522], [8.145, 8.548, 21.764], [5.274, 8.773, 18.227], [4.592, 6.892, 17.888], [6.403, 10.448, 18.73], [6.394, 8.877, 23.578], [4.647, 3.302, 21.758], [6.399, 6.067, 23.521], [4.648, 4.773, 23.149], [1.139, 3.058, 19.269], [-0.085, 3.901, 12.201], [9.901, 6.067, 23.526], [2.898, 6.069, 23.523], [2.899, 8.878, 23.576], [8.159, 0.771, 21.566], [1.15, 6.021, 21.566], [9.9, 0.816, 23.523], [9.516, 2.692, 16.508], [9.961, 2.043, 19.931], [8.148, 3.299, 21.763], [2.796, 2.013, 19.909], [10.074, 7.51, 20.027], [1.049, 7.462, 17.85], [1.147, 8.549, 21.765], [-0.138, 4.653, 19.465], [1.311, 7.352, 15.925], [2.896, 7.438, 22.051], [6.395, 7.438, 22.052], [1.148, 10.023, 23.151], [2.642, 3.319, 14.074], [6.46, 2.119, 19.979], [0.987, 9.234, 15.326], [4.653, 0.775, 21.565], [9.9, 3.626, 23.573], [8.148, 10.022, 23.151], [6.396, 3.628, 23.575], [1.151, 3.299, 21.762], [1.15, 4.772, 23.15], [8.271, 8.188, 19.344], [2.9, 3.627, 23.575], [7.711, 8.393, 17.47], [4.672, 1.238, 19.224], [6.397, 2.189, 22.05], [6.462, 5.898, 16.177], [8.847, 4.559, 16.009], [8.151, 4.773, 23.15], [4.34, 5.755, 19.43], [6.111, 4.83, 19.417], [8.224, 6.606, 16.41], [9.899, 2.186, 22.049], [4.649, 6.024, 21.564], [0.794, 2.464, 17.427], [5.982, 3.568, 16.309], [3.055, 1.452, 15.52], [1.438, 5.269, 15.356], [5.566, 6.894, 13.411], [5.368, 1.767, 14.685], [1.971, 2.838, 12.208], [8.364, 1.022, 16.918], [7.37, 9.895, 15.907], [8.051, 5.892, 13.176], [7.499, 10.824, 14.039], [9.366, 1.375, 12.622], [8.41, 6.208, 18.467], [3.181, 7.543, 15.486], [9.915, 6.829, 15.23], [1.227, 9.748, 19.456], [7.691, 8.077, 14.937], [9.091, 7.776, 13.42], [9.979, 4.834, 14.191]]}, "run_times": ["melt and quench of 2 cells with the learned potential PET-MAD, 64 runs (162 atoms): 3,182 to 5,678 s each on 4 vCPUs (AMD EPYC, Intel Xeon).", "r²SCAN relaxation, 128 runs (162 atoms): 132 to 921 s each on 16 vCPUs (AMD EPYC, Intel Xeon).", "HSE06 single point, 4 runs (162 atoms): 503 to 770 s each on 16 vCPUs (AMD EPYC)."]}